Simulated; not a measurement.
{"formula": "NaErO2", "space_group": "C2/c", "property": "electronic permittivity and Born charges", "method": {"name": "HSE06 perturbation theory, with the ions held, on the structure from r²SCAN", "program": "our DFT code", "known_error": "In our tests of HSE06 on 19 crystals without moments, the electronic permittivity was typically 2% from the measured one, and at worst 35% too low, but no tested crystal had 4f in the core."}, "notes": ["The indices and the reflectance, at normal incidence, hold well below the gap and above the vibrations, and the polarisability is by Clausius and Mossotti's relation. A single permittivity is a mean over directions, and the single index and the reflectance follow from the mean electronic permittivity. The principal indices are listed lowest first, and the birefringence is their spread.", "Tensors have x along a and y in the plane of a and b, and a Born tensor is that of the atom at its site's listed position, with a row for each direction of the field. An element's sites are numbered in the structure's order.", "The structure's stability wasn't tested in HSE06.", "The remaining notes are on the crystal's structure and ground state.", "Er is calculated as trivalent, with its 4f electrons held in the core, so their moment and levels are left out. Its PAW file is pslibrary's, regenerated with an added f projector that was set by agreement with VASP.", "The gap in r²SCAN is usually too narrow, but the 4f levels that are left out, above all Pr's and Tb's, can really lie inside a wide gap, and make the real one narrower still."], "structure": {"cell": {"a": 6.565, "b": 13.037, "c": 5.847, "beta": 122.92}, "sites": [["Na", "4e", 0, 0.0557, 0.25], ["Na", "4e", 0, 0.8198, 0.25], ["Er", "4e", 0, 0.3067, 0.25], ["Er", "4e", 0, 0.5672, 0.25], ["O", "8f", 0.2056, 0.4365, 0.2082], ["O", "8f", 0.2296, 0.3119, 0.7099]], "relaxed_in": "r²SCAN", "starting_structure": "a measured one from the Crystallography Open Database"}, "values": {"electronic_permittivity": 3.27, "refractive_index": 1.81, "principal_refractive_indices": [1.756, 1.825, 1.839], "birefringence": 0.083, "reflectance_below_the_gap": 0.083, "electronic_polarisability_Å3_per_formula_unit": 5.39, "electronic_permittivity_tensor": [[3.16, 0, -0.13], [0, 3.33, 0], [-0.13, 0, 3.31]], "born_charges_e": [{"site": "Na1", "mean": 1.07, "tensor": [[1.12, 0, 0.14], [0, 1.0, 0], [0.16, 0, 1.09]]}, {"site": "Na2", "mean": 1.06, "tensor": [[1.1, 0, 0.01], [0, 0.98, 0], [0.01, 0, 1.1]]}, {"site": "Er1", "mean": 3.55, "tensor": [[3.32, 0, 0.09], [0, 3.8, 0], [0.04, 0, 3.53]]}, {"site": "Er2", "mean": 3.61, "tensor": [[3.33, 0, -0.85], [0, 3.88, 0], [-0.84, 0, 3.61]]}, {"site": "O1", "mean": -2.3, "tensor": [[-2.09, 0, 0.31], [0, -2.48, 0.01], [0.28, -0.01, -2.33]]}, {"site": "O2", "mean": -2.34, "tensor": [[-2.34, 0.9, 0], [0.92, -2.35, 0.02], [0.03, -0.02, -2.34]]}]}, "ground_state": {"method": "r²SCAN", "program": "our DFT code", "energy_above_hull_meV_per_atom": 0, "magnetic_order_without_4f_moments": "none"}, "run_times": {"this_property": ["Our DFT code, HSE06 single point (16 atoms, 16 k-points): 47 s on 16 vCPUs (Intel Xeon).", "Our DFT code, HSE06 DFPT permittivity and Born charges with their ground state (16 atoms, 16 k-points): 2.7 min on 16 vCPUs (AMD EPYC).", "Together these used 56 vCPU-minutes."]}}